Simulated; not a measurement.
{"formula": "La3YCo2", "space_group": "C2/m", "property": "relaxed structure and formation energy", "method": {"name": "r²SCAN", "program": "dft", "known_error": "On alloys and other crystals with few anions or none in our tests, it missed measured formation enthalpies by 0.05 eV per atom and volumes by 1.5% on average. Its competing phases and elements may have used any of our builds. Put on one zero, their energies agreed within 0.13 meV per atom in nine of ten, but about one magnetic run in fifty ended in another state."}, "notes": ["A learned potential took the relaxation's first steps, and DFT finished it. No distortion of lower symmetry was looked for, except any that an order of spins or orbitals brings, so the crystal may be unstable against one.", "The hull is built from a list of measured and predicted phases of these elements, in the same method. Most of those were relaxed by a learned potential and then loosely by DFT, which in a few left the potential's cell as it was.", "In our tests the cohesive energies of 22 transition metals missed by 0.4 eV per atom on average, and a compound carries its elements' errors in proportion.", "The states at the Fermi level are averaged over about 0.1 eV.", "A label such as La1 counts that element's sites, in the structure's order.", "The formation energy is relative to double hcp La, hcp Y (ferromagnetic in r²SCAN, unlike the real metal; the moments lower that metal by about 40 meV per Y atom) and ferromagnetic fcc Co (lower in r²SCAN than its usual form).", "Our list of phases has no other structure of this formula, so none was compared.", "r²SCAN puts the magnetic metals Cr, Fe and Co too low in energy beside many of their compounds, so one that has been made can seem unstable, most of all where that element is among its competing phases. In our tests, the formation energies of CoSb, Co₂P, Zr₂Co, HfCo₂, FeGe, FeSi and Cr₃Si lay about 0.1 to 0.2 eV per atom above measured ones, but those of Pt's alloys with Cr or Fe (CrPt₃, FePt, FePt₃ and Fe₃Pt) lay about as far below."], "caution": "Some of these results are doubtful; see the notes after them.", "values": {"formation_energy_eV_per_atom": 0.046, "energy_above_hull_meV_per_atom": 123, "cohesive_energy_eV_per_atom": 4.18, "band_gap_eV": 0.0, "states_at_fermi_level_per_eV_per_atom": 0.95, "unenhanced_sommerfeld_coefficient_mJ_per_K2_per_mol_of_atoms": 2.23, "density_g_per_cm3": 6.02, "volume_Å3_per_atom": 28.67, "magnetic_order": "ferromagnetic", "kind_of_order_is_decided_in_this_method": false, "net_moment_μB_per_formula_unit": 0.34, "dimensions_of_bonding": 3, "is_polar": false, "nearest_neighbours_Å": {"La–Co": 2.47, "Y–Co": 2.73}, "neighbours": {"La1": "3 Co (1 at 2.75 and 2 at 2.77 Å), 10 La at 3.61 to 4.24 Å and 2 Y at 3.62 Å", "La2": "3 Co (2 at 2.64 and 1 at 2.98 Å, the nearest two 99° apart), 6 La at 3.61 to 4.03 Å and 2 Y at 3.70 Å", "La3": "3 Co (1 at 2.47 and 2 at 2.89 Å), 9 La at 3.61 to 4.20 Å and 3 Y (1 at 3.90 and 2 at 3.97 Å)", "Y": "3 Co (2 at 2.73 and 1 at 2.77 Å), 4 La (2 at 3.62 and 2 at 3.70 Å) and 1 Y at 3.65 Å", "Co1": "4 La (1 at 2.47, 1 at 2.75 and 2 at 2.89 Å) and 2 Y at 2.73 Å", "Co2": "5 La (2 at 2.64, 2 at 2.77 and 1 at 2.98 Å) and 1 Y at 2.77 Å"}, "shortest_distances_of_other_pairs_Å": {"Co–Co": 3.98}, "lowest_mixture_of_other_formulas": [{"formula": "La4Co", "space_group": "I4_1/amd", "share_of_atoms": 0.625, "formation_energy_eV_per_atom": -0.05, "structure_is_from": "Alexandria"}, {"formula": "YCo", "space_group": "R-3m", "share_of_atoms": 0.283, "formation_energy_eV_per_atom": -0.116, "structure_is_from": "the Materials Project"}, {"formula": "Y3Co8", "space_group": "Im-3m", "share_of_atoms": 0.092, "formation_energy_eV_per_atom": -0.14, "structure_is_by_analogy": true}], "energy_above_that_mixture_meV_per_atom": 123}, "structure": {"cell": {"a": 16.911, "b": 4.034, "c": 12.114, "beta": 123.64}, "sites": [["La", "4i", 0.0483, 0, 0.2017], ["La", "4i", 0.1888, 0, 0.5601], ["La", "4i", 0.3035, 0, 0.9343], ["Y", "4i", 0.4319, 0, 0.3193], ["Co", "4i", 0.1353, 0, 0.8631], ["Co", "4i", 0.3819, 0, 0.6095]], "relaxed_in": "r²SCAN", "before_relaxation": {"source": "a calculated one from the Alexandria database", "space_group": "C2/m", "cell": {"a": 16.878, "b": 4.057, "c": 12.349, "beta": 124.93}, "sites": [["La", "4i", 0.0589, 0, 0.1918], ["La", "4i", 0.1821, 0, 0.5538], ["La", "4i", 0.3066, 0, 0.9368], ["Y", "4i", 0.4393, 0, 0.3073], ["Co", "4i", 0.126, 0, 0.8762], ["Co", "4i", 0.375, 0, 0.6256]]}}, "notes_on_the_results": {"notes": ["The magnetic order is undecided, since the lowest states are too close to rank with confidence. DFT often gives a metal weak moments that the real one lacks, so this one's may not be real."]}, "run_times": {"relaxation_and_ground_state": ["The learned potential PET-OMat, first guess at the structure, which DFT may not use (12 atoms): 8 s on 4 vCPUs (AMD EPYC).", "r²SCAN single point (12 atoms, 36 k-points, spin-polarised): 42 s on 4 vCPUs (AMD EPYC).", "r²SCAN single point, 13 runs (12 atoms): from 9 s (144 k-points, light settings) to 2.4 min (144 k-points, spin-polarised, light settings) on 16 vCPUs (AMD EPYC), summing to 13 min.", "r²SCAN relaxation (12 atoms, 120 k-points, spin-polarised, 14 steps): 3.2 min on 16 vCPUs (AMD EPYC).", "r²SCAN single point with band energies (12 atoms, 288 k-points, bands at 232 k-points, spin-polarised): 1.7 min on 16 vCPUs (AMD EPYC).", "Together these used 4.8 vCPU-hours."]}}